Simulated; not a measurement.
{"formula": "C4H12N12Na2O6", "space_group": "C2/m", "property": "Seebeck coefficient against doping and temperature", "of": {"carriers": "electrons"}, "method": {"name": "Boltzmann equation at a constant relaxation time, on r²SCAN's bands with spin–orbit coupling and without rVV10", "program": "The DFT code and BoltzTraP2 26.3.1", "known_error": "In our only tests with gaps over 1 eV in r²SCAN, on three oxides and TiCoSb, whose gaps reach 2.2 eV, it fell short of all 14 measured coefficients, typically by a third."}, "notes": ["BoltzTraP2 interpolated the bands from 46 k-points that symmetry leaves distinct, and misses further points near the edges by about 1 meV.", "Each mass is that of one parabolic band with as many electrons and the same conductivity or Seebeck coefficient.", "The values without an axis are for grains of all orientations side by side. In so low a symmetry the axes are the conductivity's principal ones, which are found anew at each doping and temperature.", "While one sign of carrier conducts, the coefficient depends on how the relaxation time changes with energy, and not on its length. The second set of values has scattering in proportion to the density of states, which in doped crystals missed measurements by more, nearly always falling short, and sometimes had the wrong sign.", "The highest power factor is sought among the dopings of 10¹⁷ to 10²¹ per cm³ that give the coefficient the carriers' own sign, and leave the Fermi level within 0.5 eV of the gap.", "Doping only moves the Fermi level in the static crystal's bands, which is crude at 10²¹ per cm³. Phonon drag and polarons are left out, and whether the crystal can be so doped or so heated isn't calculated.", "The remaining notes are on the crystal's structure and ground state.", "The gap in r²SCAN+rVV10 is typically 20 to 30% too narrow, by our tests."], "caution": "Some of these results are doubtful; see the notes after them.", "structure": {"cell": {"a": 6.698, "b": 14.141, "c": 7.087, "beta": 86.78}, "sites": [["Na", "4g", 0, 0.2484, 0], ["C", "4h", 0, 0.0907, 0.5], ["C", "4h", 0, 0.1929, 0.5], ["O", "4i", 0.3551, 0, 0.2473], ["O", "8j", 0.2537, 0.1326, 0.9742], ["N", "8j", 0.0239, 0.334, 0.589], ["N", "8j", 0.0412, 0.246, 0.6495], ["N", "8j", 0.0918, 0.046, 0.6383], ["H", "8j", 0.0843, 0.4436, 0.697], ["H", "8j", 0.2166, 0.1062, 0.8538], ["H", "8j", 0.2158, 0.4212, 0.9471]], "relaxed_in": "r²SCAN+rVV10", "starting_structure": "a calculated one from the Materials Cloud three-dimensional crystals database, as copied in the data set Massive Atomic Diversity"}, "values": {"net_doping_per_cm3": [1e+18, 1e+19, 1e+20, 1e+21], "seebeck_coefficient_microvolt_per_K": {"300 K": [-757, -558, -359, -147], "600 K": [-754, -556, -356, -143], "900 K": [-753, -555, -356, -143]}, "seebeck_coefficient_with_scattering_by_density_of_states_microvolt_per_K": {"300 K": [-771, -572, -373, -164], "600 K": [-768, -570, -370, -160], "900 K": [-771, -576, -376, -168]}, "seebeck_coefficient_by_axis_microvolt_per_K": {"best conducting": {"300 K": [-767, -569, -369, -156], "600 K": [-759, -560, -361, -148], "900 K": [-756, -560, -360, -148]}, "second": {"300 K": [-753, -555, -355, -143], "600 K": [-752, -553, -354, -141], "900 K": [-751, -553, -354, -141]}, "third": {"300 K": [-746, -548, -348, -136], "600 K": [-749, -550, -350, -138], "900 K": [-749, -550, -351, -138]}}, "conductivity_over_relaxation_time_1e18_per_ohm_m_s": {"300 K": [0.00028, 0.0028, 0.027, 0.24], "600 K": [0.00015, 0.0015, 0.015, 0.13], "900 K": [0.0001, 0.001, 0.01, 0.086]}, "conductivity_over_relaxation_time_by_axis_1e18_per_ohm_m_s": {"best conducting": {"300 K": [0.00033, 0.0033, 0.033, 0.29], "600 K": [0.00019, 0.0019, 0.019, 0.16], "900 K": [0.00013, 0.0013, 0.013, 0.11]}, "second": {"300 K": [0.0003, 0.003, 0.03, 0.25], "600 K": [0.00016, 0.0016, 0.016, 0.13], "900 K": [0.00011, 0.0011, 0.011, 0.09]}, "third": {"300 K": [0.0002, 0.002, 0.02, 0.17], "600 K": [0.0001, 0.001, 0.01, 0.086], "900 K": [6.9e-05, 0.00069, 0.0068, 0.057]}}, "fermi_level_above_the_conduction_band_bottom_eV": {"300 K": [-0.21, -0.15, -0.09, -0.02], "600 K": [-0.43, -0.31, -0.19, -0.07], "900 K": [-0.66, -0.48, -0.3, -0.11]}, "conductivity_mass_in_electron_masses": {"300 K": [100, 100, 100, 120], "600 K": [190, 190, 190, 220], "900 K": [280, 280, 280, 330]}, "seebeck_mass_in_electron_masses": {"300 K": [7.7, 7.7, 7.5, 5.9], "600 K": [3.8, 3.8, 3.7, 2.9], "900 K": [2.5, 2.5, 2.4, 1.9]}, "highest_power_factor_over_relaxation_time_1e10_W_per_m_K2_s": {"300 K": 0.6, "600 K": 0.31, "900 K": 0.21}, "doping_at_that_power_factor_per_cm3": {"300 K": 6e+20, "600 K": 5e+20, "900 K": 5e+20}, "seebeck_coefficient_at_that_power_factor_microvolt_per_K": {"300 K": -204, "600 K": -204, "900 K": -207}, "gap_of_these_bands_eV": 2.07}, "ground_state": {"method": "r²SCAN+rVV10", "program": "dft", "energy_above_hull_meV_per_atom": 233, "magnetic_order": "none"}, "notes_on_the_results": {"notes": ["The electrons are so heavy that they may hop rather than move in bands, which the calculation assumes.", "The bands have a gap of 2.07 eV, against a gap of 2.07 eV without spin–orbit coupling.", "Within 0.3 eV of their bottom, the conduction bands have minima at the zone-boundary point k = (0, 1, 0.5) (one valley). Here k is in the reciprocal axes of the conventional cell. Valleys with a barrier of under 15 meV between them count as one."]}, "run_times": {"this_property": ["r²SCAN single point (36 atoms, 36 k-points): 12 s on 4 vCPUs (AMD EPYC).", "r²SCAN single point (36 atoms, 135 k-points): 11 s on 16 vCPUs (AMD EPYC).", "r²SCAN single point with band energies, 2 runs (36 atoms, 36 k-points): 9 s (bands at 37 k-points) and 12 s (bands at 68 k-points) on 16 vCPUs (AMD EPYC).", "r²SCAN+SOC single point with band energies, 2 runs (36 atoms, 36 k-points): 35 s (bands at 46 k-points) and 38 s (bands at 36 k-points) on 16 vCPUs (Intel Xeon).", "BoltzTraP2, band interpolation and Boltzmann transport (36 atoms, 10 bands, 46 irreducible k-points): 3 s on 4 vCPUs (AMD EPYC).", "BoltzTraP2, band interpolation and search for valleys (36 atoms, 10 bands, 46 irreducible k-points): 2 s on 4 vCPUs (AMD EPYC).", "Together these used 29 vCPU-minutes."]}}